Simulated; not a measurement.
{"material": "amorphous SiO₂/largely crystalline HfO₂ with an oxide layer of 50% Cs and 50% Te", "family": "dipole layers between amorphous silica and largely crystalline hafnia", "design": {"dopant": "Te", "codopant": "Cs", "share": 50}, "added_cations_1e14_per_cm2": {"Cs": 3.63, "Te": 3.63}, "method": "Learned potentials made this structure. NEP89 quenched the two films, and PET-MAD relaxed them, and then, with every mass set to 25 u, melted the middle of the stack at 5000 K, held it at 3200 K for 4.5 ps, cooled it to 1400 K in 9 ps and then to 100 K, and relaxed it. r²SCAN at 500 eV (PAW, Γ point, dipole correction) then relaxed it for up to 12 steps, towards 0.12 eV/Å. Atoms tagged 0 stayed where the potentials put them, and those tagged 2 moved as one body. The undoped stacks' and crystalline oxides' values were calculated beforehand in the DFT code, with the same PAW files. A threshold shift is the vacuum step of a blank, which is the same stack with a layer of HfO₂, less this stack's.", "check_against_measurements": "This method missed its check: for six elements, differences between mean shifts were 0.32 V off, where 0.25 was allowed and predicting no change gives 0.44. That supports a large change's direction, and not its size. The other quantities are unchecked. No measured shift was compared for Cs. No measured shift was compared for Te.", "limits": "There is no silicon channel, gate metal or fixed charge, and the layer was put at the interface by hand. The potentials have no explicit long-range electrostatics. PET-MAD's energies favour large dipoles more than r²SCAN's do, so it probably exaggerates differences between layers. The slab's free faces can set its gap. The melt's height is fixed by an assumed volume for each oxide, which the added thickness mostly repeats.", "note": "This is one small glass. Its step scatters from glass to glass by 0.6 to 1.2 V, depending on the layer, so only the mean of many is a prediction. A state's shares are as the DFT code divides it among the atoms, and another division would give other shares.", "zero_of_the_shifts": "The blank only adds HfO₂ to HfO₂, which should shift nothing, yet its vacuum step lies 0.26 ± 0.05 V from that of the stack with no layer, for an unknown cause. So the zero of these shifts is unsure by about that much, and those from the blank were mostly more negative than the measured ones.", "threshold_shift_of_all_cells_V": {"mean": -1.445, "standard_error": 0.093, "cells": 127, "mean_from_the_stack_with_no_layer": -1.183}, "r2SCAN": {"vacuum_step_hafnia_less_silica_eV": -0.093, "slab_gap_eV": 3.439, "highest_filled_state_shares": {"O": 0.93, "Si": 0.05, "Hf": 0.0, "Cs": 0.0, "Te": 0.01}, "lowest_empty_state_shares": {"O": 0.43, "Si": 0.01, "Hf": 0.11, "Cs": 0.03, "Te": 0.43}, "threshold_shift_V": -0.641, "largest_force_left_eV_per_angstrom": 0.088, "dopants": {"Cs": {"effective_coordination_number": 6.36, "oxygen_bond_angstrom": 3.154, "share_of_its_oxygens_on_Si": 0.64, "share_of_its_oxygens_on_Hf": 0.32}, "Te": {"effective_coordination_number": 3.84, "oxygen_bond_angstrom": 1.969, "share_of_its_oxygens_on_Si": 0.25, "share_of_its_oxygens_on_Hf": 0.69}}, "Si_O_Si_bridges": 45, "oxygens_on_one_Si": 6, "O_O_bonds": 0}, "structure_from_the_learned_potentials": {"cell_angstrom": [10.5, 10.5, 30.0], "elements": "O O Si O O O O O O O Si O O O Si Si O O Si Si O O Si Si O O Si O Si Si O Si Si Si Si Si O Si Si O Si O Si O O O O O Si O O O O O O Si O O O O O O O Si O O Si O O O O O O Hf Hf Hf O O O Hf O O O O O Hf O O O Hf Hf Hf O O O Hf O O O O O Hf O O O O O O O Hf O O O O Hf O Hf O O Hf Hf O O O Hf O O O O O Hf O Hf Hf Hf Hf O Hf O O O Hf O Hf O O O Cs Te Te Te O Cs Te O O O O Cs Cs O O", "tags": "101000101101001011110110100000111000111111111010111100001000001000010111221122212111221111121222212112122121221211111212211122222221111211122221111111111111111111", "positions_angstrom": [[8.424, 8.647, 9.984], [10.096, 2.97, 5.989], [1.33, 9.832, 11.036], [10.276, 7.886, 8.112], [8.275, 9.634, 7.469], [0.673, 5.413, 7.231], [8.652, 5.345, 10.108], [6.567, 9.819, 5.324], [1.001, 6.18, 9.643], [1.057, 0.831, 11.603], [7.968, 6.648, 6.338], [4.312, 5.652, 12.886], [10.433, 0.871, 7.534], [6.603, 4.826, 8.33], [5.554, 6.45, 12.276], [10.237, 1.318, 5.979], [2.881, 3.476, 13.361], [9.405, 1.387, 13.095], [8.596, 0.1, 13.801], [2.176, 5.527, 10.543], [8.426, 7.992, 5.482], [3.712, 2.096, 11.206], [2.828, 5.109, 13.384], [3.906, 7.888, 7.888], [3.365, 6.61, 10.4], [9.047, 0.356, 5.354], [1.273, 0.52, 8.364], [5.052, 3.951, 6.508], [8.095, 9.594, 5.856], [8.754, 8.41, 8.421], [6.118, 5.617, 10.965], [3.821, 8.098, 10.741], [3.178, 2.616, 9.752], [2.573, 0.771, 5.825], [4.541, 2.48, 6.959], [5.128, 10.182, 5.989], [2.727, 9.112, 11.403], [10.071, 1.501, 11.626], [9.115, 9.419, 11.219], [8.297, 9.478, 12.594], [7.06, 4.888, 9.896], [5.074, 7.948, 11.736], [3.583, 2.061, 12.954], [2.715, 4.156, 9.871], [1.803, 5.434, 12.094], [2.347, 10.496, 7.26], [9.691, 5.393, 19.206], [4.578, 6.407, 7.739], [9.1, 3.767, 9.918], [10.052, 2.983, 10.971], [4.957, 3.264, 16.334], [7.516, 3.282, 10.137], [7.896, 7.128, 7.907], [5.435, 1.147, 6.671], [3.135, 2.264, 6.163], [9.962, 4.317, 6.951], [8.227, 0.041, 17.308], [4.354, 2.448, 8.566], [2.32, 7.533, 7.649], [6.473, 6.124, 5.981], [8.878, 5.3, 6.228], [1.109, 0.936, 5.144], [4.206, 8.685, 9.284], [0.96, 6.769, 8.124], [9.624, 3.639, 8.398], [4.681, 8.892, 6.874], [5.628, 5.337, 7.132], [1.896, 1.8, 9.146], [3.78, 10.468, 5.065], [0.115, 8.89, 11.576], [5.17, 2.168, 13.509], [1.127, 9.841, 9.434], [5.757, 5.626, 22.924], [7.012, 2.124, 24.506], [8.449, 3.777, 19.35], [5.951, 2.127, 20.808], [8.48, 5.628, 23.111], [5.757, 2.125, 22.924], [5.72, 0.375, 24.88], [5.992, 4.579, 17.364], [5.718, 7.381, 24.88], [1.836, 0.476, 21.157], [4.529, 3.96, 21.309], [1.818, 3.748, 21.218], [0.465, 3.877, 24.872], [9.596, 7.376, 23.399], [1.994, 5.361, 19.312], [10.45, 7.396, 21.082], [7.118, 5.655, 19.031], [3.25, 0.408, 19.683], [8.473, 0.491, 19.648], [7.014, 9.123, 24.506], [4.518, 0.252, 21.273], [3.232, 2.127, 23.12], [5.76, 9.121, 22.922], [9.594, 3.876, 23.398], [0.466, 0.376, 24.873], [4.694, 7.382, 21.203], [8.482, 9.125, 23.112], [7.034, 3.912, 20.865], [7.043, 0.365, 21.14], [4.344, 7.379, 23.41], [5.919, 5.834, 15.835], [8.161, 7.374, 24.929], [2.906, 3.876, 24.932], [7.055, 7.667, 17.471], [5.718, 3.879, 24.881], [9.754, 2.15, 19.257], [8.159, 3.876, 24.924], [1.756, 9.125, 24.506], [9.784, 3.825, 21.241], [0.464, 7.376, 24.873], [4.898, 9.665, 18.877], [7.162, 0.502, 14.316], [5.803, 5.643, 20.738], [10.02, 9.683, 19.052], [0.643, 2.133, 20.793], [0.508, 5.62, 22.916], [7.181, 7.34, 20.786], [1.758, 5.624, 24.504], [7.013, 5.626, 24.505], [2.193, 9.194, 19.41], [7.338, 9.261, 19.273], [4.502, 2.119, 19.435], [9.595, 0.377, 23.4], [3.229, 9.129, 23.12], [2.905, 0.377, 24.935], [3.23, 5.628, 23.118], [0.504, 2.124, 22.918], [8.161, 0.375, 24.927], [4.346, 0.377, 23.411], [9.792, 0.389, 21.261], [5.871, 9.12, 20.782], [0.683, 9.279, 20.687], [6.295, 9.663, 17.365], [4.346, 3.879, 23.409], [4.739, 5.015, 18.965], [3.187, 3.78, 19.744], [6.686, 6.763, 13.372], [0.506, 9.122, 22.918], [8.478, 2.126, 23.112], [1.758, 2.126, 24.504], [2.904, 7.376, 24.933], [0.551, 5.445, 20.688], [2.892, 0.819, 13.574], [2.344, 5.732, 14.731], [9.199, 0.479, 10.674], [2.17, 8.753, 14.346], [7.056, 7.216, 15.278], [9.996, 9.818, 16.908], [8.229, 7.288, 19.055], [9.589, 9.954, 14.891], [1.265, 3.145, 16.006], [6.134, 2.066, 15.2], [5.484, 0.702, 16.348], [9.797, 8.008, 16.866], [7.782, 3.831, 17.411], [5.824, 8.617, 15.587], [6.14, 0.57, 10.367], [3.042, 7.15, 17.478], [7.204, 1.991, 19.216], [2.039, 2.099, 19.176]]}, "structure_after_r2SCAN": {"cell_angstrom": [10.5, 10.5, 30.0], "elements": "O O Si O O O O O O O Si O O O Si Si O O Si Si O O Si Si O O Si O Si Si O Si Si Si Si Si O Si Si O Si O Si O O O O O Si O O O O O O Si O O O O O O O Si O O Si O O O O O O Hf Hf Hf O O O Hf O O O O O Hf O O O Hf Hf Hf O O O Hf O O O O O Hf O O O O O O O Hf O O O O Hf O Hf O O Hf Hf O O O Hf O O O O O Hf O Hf Hf Hf Hf O Hf O O O Hf O Hf O O O Cs Te Te Te O Cs Te O O O O Cs Cs O O", "tags": "101000101101001011110110100000111000111111111010111100001000001000010111221122212111221111121222212112122121221211111212211122222221111211122221111111111111111111", "positions_angstrom": [[8.441, 8.618, 9.981], [10.096, 2.97, 5.989], [1.38, 9.841, 11.031], [10.276, 7.886, 8.112], [8.275, 9.634, 7.469], [0.673, 5.413, 7.231], [8.594, 5.303, 10.139], [6.567, 9.819, 5.324], [0.967, 6.159, 9.634], [1.076, 0.842, 11.574], [7.968, 6.648, 6.338], [4.247, 5.526, 12.864], [10.433, 0.871, 7.534], [6.603, 4.826, 8.33], [5.5, 6.307, 12.251], [10.237, 1.318, 5.979], [2.752, 3.359, 13.301], [9.378, 1.404, 13.011], [8.571, 0.114, 13.714], [2.144, 5.503, 10.525], [8.426, 7.992, 5.482], [3.657, 2.059, 11.168], [2.758, 4.99, 13.348], [3.906, 7.888, 7.888], [3.308, 6.607, 10.396], [9.047, 0.356, 5.354], [1.273, 0.52, 8.364], [5.052, 3.951, 6.508], [8.095, 9.594, 5.856], [8.754, 8.41, 8.421], [5.995, 5.469, 10.917], [3.834, 8.065, 10.746], [3.166, 2.614, 9.723], [2.573, 0.771, 5.825], [4.541, 2.48, 6.959], [5.128, 10.182, 5.989], [2.776, 9.12, 11.392], [10.086, 1.496, 11.571], [9.167, 9.4, 11.182], [8.342, 9.443, 12.544], [7.021, 4.811, 9.895], [5.065, 7.832, 11.752], [3.516, 1.974, 12.906], [2.717, 4.158, 9.836], [1.747, 5.371, 12.064], [2.347, 10.496, 7.26], [9.522, 5.165, 18.979], [4.578, 6.407, 7.739], [9.079, 3.744, 9.908], [10.066, 2.985, 10.938], [4.775, 3.116, 16.138], [7.508, 3.213, 10.098], [7.896, 7.128, 7.907], [5.435, 1.147, 6.671], [3.135, 2.264, 6.163], [9.962, 4.317, 6.951], [8.174, -0.13, 17.155], [4.354, 2.448, 8.566], [2.32, 7.533, 7.649], [6.473, 6.124, 5.981], [8.878, 5.3, 6.228], [1.109, 0.936, 5.144], [4.244, 8.648, 9.293], [0.96, 6.769, 8.124], [9.624, 3.639, 8.398], [4.681, 8.892, 6.874], [5.628, 5.337, 7.132], [1.875, 1.824, 9.109], [3.78, 10.468, 5.065], [0.168, 8.877, 11.543], [5.099, 2.14, 13.414], [1.177, 9.836, 9.428], [5.63, 5.392, 22.688], [6.884, 1.89, 24.269], [8.31, 3.52, 19.126], [5.812, 1.9, 20.58], [8.353, 5.394, 22.874], [5.63, 1.891, 22.687], [5.592, 0.141, 24.644], [5.827, 4.424, 17.172], [5.591, 7.147, 24.643], [1.739, 0.259, 20.918], [4.405, 3.731, 21.071], [1.696, 3.526, 20.99], [0.338, 3.643, 24.636], [9.469, 7.142, 23.162], [1.831, 5.111, 19.052], [10.345, 7.162, 20.829], [6.955, 5.512, 18.807], [3.134, 0.19, 19.433], [8.344, 0.262, 19.464], [6.887, 8.889, 24.269], [4.398, 0.021, 21.023], [3.105, 1.893, 22.883], [5.633, 8.887, 22.686], [9.467, 3.642, 23.161], [0.338, 0.142, 24.636], [4.564, 7.16, 20.955], [8.354, 8.891, 22.875], [6.901, 3.695, 20.608], [6.922, 0.14, 20.941], [4.217, 7.145, 23.174], [5.858, 5.745, 15.701], [8.034, 7.14, 24.692], [2.779, 3.642, 24.696], [7.115, 7.512, 17.236], [5.591, 3.645, 24.644], [9.624, 1.918, 19.028], [8.032, 3.642, 24.688], [1.629, 8.891, 24.269], [9.655, 3.588, 20.997], [0.337, 7.142, 24.636], [4.803, 9.453, 18.62], [7.09, 0.517, 14.06], [5.663, 5.427, 20.52], [9.896, 9.445, 18.86], [0.526, 1.904, 20.562], [0.38, 5.386, 22.68], [7.082, 7.12, 20.611], [1.631, 5.39, 24.268], [6.886, 5.392, 24.269], [2.067, 8.98, 19.161], [7.224, 9.026, 19.082], [4.376, 1.904, 19.196], [9.468, 0.143, 23.163], [3.102, 8.895, 22.883], [2.778, 0.143, 24.698], [3.103, 5.394, 22.882], [0.377, 1.89, 22.681], [8.034, 0.141, 24.691], [4.218, 0.143, 23.174], [9.691, 0.161, 21.037], [5.742, 8.898, 20.554], [0.588, 9.056, 20.473], [6.267, 9.485, 17.149], [4.219, 3.645, 23.172], [4.582, 4.821, 18.759], [3.048, 3.554, 19.515], [6.718, 6.523, 13.262], [0.379, 8.888, 22.681], [8.35, 1.892, 22.875], [1.631, 1.892, 24.268], [2.777, 7.142, 24.696], [0.415, 5.209, 20.448], [2.894, 0.68, 13.492], [2.258, 5.594, 14.696], [9.25, 0.45, 10.612], [1.925, 8.594, 14.252], [7.132, 7.003, 15.151], [9.999, 9.749, 16.798], [8.149, 7.058, 18.911], [9.568, 10.034, 14.814], [1.095, 3.133, 15.945], [6.061, 1.976, 15.091], [5.455, 0.544, 16.156], [9.984, 7.959, 16.526], [7.588, 3.635, 17.208], [6.007, 8.501, 15.302], [6.106, 0.507, 10.882], [2.919, 6.966, 17.293], [7.072, 1.746, 19.0], [1.903, 1.877, 18.934]]}, "run_times": ["melt and quench of 2 cells with the learned potential PET-MAD, 64 runs (162 atoms): 2,031 to 5,428 s each on 4 vCPUs (AMD EPYC, Intel Xeon).", "r²SCAN relaxation, 127 runs (162 atoms): 138 to 1,164 s each on 16 vCPUs (AMD EPYC, Intel Xeon).", "HSE06 single point, 4 runs (162 atoms): 661 to 1,314 s each on 16 vCPUs (AMD EPYC, Intel Xeon)."]}